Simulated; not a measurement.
{"formula": "NaEuGdH6", "space_group": "P3", "property": "Mössbauer parameters", "of": {"nucleus": "155Gd"}, "method": {"name": "r²SCAN", "program": "dft", "known_error": "In our tests its isomer shifts missed 17 measured ones by 0.02 mm/s on average, of a range of 0.7."}, "notes": ["The parameters are for atoms at rest. Velocities are for the γ ray of 86.5 keV. The coupling is eQVzz, for the ground level's tabulated quadrupole moment Q of +1270 mb (Stone, IAEA, INDC(NDS)-0833, 2021).", "The isomer shift is against a source in SmPd₃, from the density at the nucleus by a straight line that is fitted to the measured shifts of 17 sites. Thirteen of those sites are in closely related silicides, and none is in an oxide. In our tests on three metals, Vzz was 0.4 to 1.6 times the measured one.", "Spin–orbit coupling is left out, which can move the gradients at and beside Eu and Gd. In our tests it moved some heavy elements' by next to nothing, and Bi's in Bi₂Se₃ by over half.", "The gradients are those of the magnetic state, whose order, uneven filling of the orbitals or slight distortion can give a site a gradient or an asymmetry that the structure's symmetry forbids.", "The remaining notes are on the crystal's structure and ground state.", "r²SCAN can make the volume of a compound of divalent Eu 5% too small.", "r²SCAN puts europium's filled 4f states too high, so the real gap may be much wider than r²SCAN's.", "r²SCAN can choose the wrong magnetic order, or give one to a crystal that really has none."], "caution": "The crystal's structure or ground state is in some doubt; see the notes after the results.", "values": {"sites": {"Gd": {"isomer_shift_mm_per_s": 0.47, "quadrupole_coupling_mm_per_s": -4.08, "Vzz_1e21_V_per_m2": -9.26, "asymmetry": 0, "Vzz_axis": "along c"}}}, "structure": {"cell": {"a": 5.945, "c": 3.599}, "sites": [["Na", "1a", 0, 0, 0], ["Eu", "1b", "1/3", "2/3", 0.167], ["Gd", "1c", "2/3", "1/3", 0.6551], ["H", "3d", 0.0663, 0.687, 0.6645], ["H", "3d", 0.4183, 0.1042, 0.1548]], "relaxed_in": "r²SCAN", "starting_structure": "a calculated one, made by putting other elements into a structure from the Materials Project or the Crystallography Open Database and relaxing it with the learned potential PET-OMat"}, "ground_state": {"method": "r²SCAN", "program": "dft", "energy_above_hull_meV_per_atom": 0, "magnetic_order": "ferromagnetic", "kind_of_order_is_decided_in_this_method": false}, "notes_on_the_results": {"notes": ["No hyperfine field is given, since in our tests at Eu and Gd its contact part was 3 to 8 times the whole measured field.", "The remaining notes are on the crystal's structure and ground state.", "The magnetic order is undecided, since the lowest states are too close to rank with confidence.", "The gap depends on the order: in r²SCAN and on the same k-points, another state, with a net moment of 7.0 μB per formula unit, has a gap that is 0.06 eV wider."]}, "run_times": {"this_property": ["r²SCAN single point with electric field gradients, 2 runs (9 atoms, 384 k-points, spin-polarised): 1.9 to 12 min each on 4 vCPUs (Intel Xeon)."]}}